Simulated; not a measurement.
{"series": "ZrO2 with 2 X on cation sites, 2 Sc on cation sites and 2 anion vacancies, in a cell of 32 formula units, stress-free", "what_changes": "the element X", "about": "These values are gathered from the members' own records, and the series may have further members that aren't given here. A pair of members is compared in the methods that have both. The methods disagree on it if two put it in opposite orders, each by more than any stated margin, and it's otherwise too close to tell if one is within that margin. Signs are counted likewise. A percentage is null where the mean size is within the margin. Agreement between methods doesn't show that they're right.", "quantities": [{"quantity": "the monoclinic (P2₁/c) phase's energy over the polar phase's, in meV per formula unit", "methods_and_checks": ["DFT, from structures that the learned potential PET-MAD proposed. Each semilocal functional has its own relaxations, and any other method is a single point on those of r²SCAN+rVV10. The nearest checks against measurements follow, for r²SCAN+rVV10. The tetragonal phase's energy over the monoclinic's at 0 K, against the heats of that change in hot HfO2 and ZrO2: 28% too high on 2 values (mark 30%); the change is 98% off. This missed our marks. Whether the dopants with which one lab found a high remanent polarisation (Y, La, Sr, Ba, Nd, Sm and Er) favour polar over monoclinic HfO2, at 6.25%, more than those with a low one (Al, Ga, In, Mg, Co and Ni): 42 of 42 pairs go the right way. This met our marks. The order within either group wasn't tested. Which way HfO2's phases move with more Y, Sr, Ba, Mg or Ce, against experiment: 5 of 6 go the right way. This met our marks. The wrong one is Mg's."], "members": [{"member": "La", "note": "Its own record lists a doubt. Of two searches for the stress-free polar phase, before any neutral vacancy was added, the less distorted cell was kept, which lay 11% of the way to another phase or variant. The other, at 34%, was 7 meV per formula unit lower in r²SCAN+rVV10.", "r²SCAN": -30.8, "PBEsol": -32.2, "LDA": -20.0, "HSE06": -41.8}, {"member": "Al", "note": "The polar phase isn't kept in LDA. Its own record lists a doubt. Of two searches for the stress-free polar phase, before any neutral vacancy was added, the less distorted cell was kept, which lay 23% of the way to another phase or variant. The other, at 30%, was 5 meV per formula unit lower in r²SCAN+rVV10.", "r²SCAN": -51.0, "PBEsol": -53.3, "HSE06": -63.1}, {"member": "Y", "note": "Its own record lists a doubt. Of two searches for the stress-free polar phase, before any neutral vacancy was added, the less distorted cell was kept, which lay 16% of the way to another phase or variant. The other, at 41%, was 4 meV per formula unit lower in r²SCAN+rVV10.", "r²SCAN": -41.3, "PBEsol": -42.7, "LDA": -28.5, "HSE06": -55.3}, {"member": "Gd", "note": "Its own record lists a doubt. Of two searches for the stress-free polar phase, before any neutral vacancy was added, the less distorted cell was kept, which lay 15% of the way to another phase or variant. The other, at 40%, was 6 meV per formula unit lower in r²SCAN+rVV10.", "r²SCAN": -38.0, "PBEsol": -39.5, "LDA": -25.7, "HSE06": -51.4}, {"member": "Ga", "note": "Its own record lists a doubt. The cell that is listed as the polar phase is strongly distorted, and lies 28% of the way to the tetragonal phase.", "r²SCAN": -42.2, "PBEsol": -44.8, "LDA": -33.7, "HSE06": -54.2}]}, {"quantity": "the tetragonal (P4₂/nmc) phase's energy over the polar phase's, in meV per formula unit", "methods_and_checks": ["DFT, from structures that the learned potential PET-MAD proposed. Each semilocal functional has its own relaxations, and any other method is a single point on those of r²SCAN+rVV10. The nearest checks against measurements follow, for r²SCAN+rVV10. The tetragonal phase's energy over the monoclinic's at 0 K, against the heats of that change in hot HfO2 and ZrO2: 28% too high on 2 values (mark 30%); the change is 98% off. This missed our marks. Whether the dopants with which one lab found a high remanent polarisation (Y, La, Sr, Ba, Nd, Sm and Er) favour polar over monoclinic HfO2, at 6.25%, more than those with a low one (Al, Ga, In, Mg, Co and Ni): 42 of 42 pairs go the right way. This met our marks. The order within either group wasn't tested. Which way HfO2's phases move with more Y, Sr, Ba, Mg or Ce, against experiment: 5 of 6 go the right way. This met our marks. The wrong one is Mg's."], "members": [{"member": "La", "note": "Its own record lists a doubt. Of two searches for the stress-free polar phase, before any neutral vacancy was added, the less distorted cell was kept, which lay 11% of the way to another phase or variant. The other, at 34%, was 7 meV per formula unit lower in r²SCAN+rVV10. The cell that is listed as tetragonal is so only on average. It has distorted with the cell's own period, and only 62% of the Hf and Zr that could have eight bonds keep them. An undistorted tetragonal phase would lie higher.", "r²SCAN": -20.4, "PBEsol": -25.4, "LDA": -39.2, "HSE06": -18.9}, {"member": "Al", "note": "The polar phase isn't kept in LDA. Its own record lists a doubt. Of two searches for the stress-free polar phase, before any neutral vacancy was added, the less distorted cell was kept, which lay 23% of the way to another phase or variant. The other, at 30%, was 5 meV per formula unit lower in r²SCAN+rVV10. The cell that is listed as tetragonal is so only on average. It has distorted with the cell's own period, and only 62% of the Hf and Zr that could have eight bonds keep them. An undistorted tetragonal phase would lie higher.", "r²SCAN": -39.7, "PBEsol": -39.2, "HSE06": -38.6}, {"member": "Y", "note": "Its own record lists a doubt. Of two searches for the stress-free polar phase, before any neutral vacancy was added, the less distorted cell was kept, which lay 16% of the way to another phase or variant. The other, at 41%, was 4 meV per formula unit lower in r²SCAN+rVV10.", "r²SCAN": -15.0, "PBEsol": -22.2, "LDA": -42.4, "HSE06": -15.1}, {"member": "Gd", "note": "Its own record lists a doubt. Of two searches for the stress-free polar phase, before any neutral vacancy was added, the less distorted cell was kept, which lay 15% of the way to another phase or variant. The other, at 40%, was 6 meV per formula unit lower in r²SCAN+rVV10. Of the Hf and Zr that could have eight bonds in the tetragonal cell, fewer keep them in r²SCAN (57%) than in r²SCAN+rVV10 (81%). So that cell has distorted there, and part of the difference between the functionals is one of structure.", "PBEsol": -21.6, "LDA": -41.2, "HSE06": -14.5}, {"member": "Ga", "note": "Its own record lists a doubt. The cell that is listed as the polar phase is strongly distorted, and lies 28% of the way to the tetragonal phase.", "PBEsol": -32.8, "LDA": -55.6, "HSE06": -21.8}]}, {"quantity": "the polar phase's gap, in eV", "methods_and_checks": ["DFT, from structures that the learned potential PET-MAD proposed. Each semilocal functional has its own relaxations, and any other method is a single point on those of r²SCAN+rVV10. The gap counts a defect's level. The nearest checks against measurements follow. The HSE06 gap, against a film of Hf0.5Zr0.5O2: 6% too high on 1 value (mark 10%). This met our marks."], "members": [{"member": "La", "note": "Its own record lists a doubt. Of two searches for the stress-free polar phase, before any neutral vacancy was added, the less distorted cell was kept, which lay 11% of the way to another phase or variant. The other, at 34%, was 7 meV per formula unit lower in r²SCAN+rVV10.", "r²SCAN+rVV10": 3.82, "r²SCAN": 3.88, "PBEsol": 3.4, "LDA": 3.37, "HSE06": 4.91}, {"member": "Al", "note": "The polar phase isn't kept in LDA. Its own record lists a doubt. Of two searches for the stress-free polar phase, before any neutral vacancy was added, the less distorted cell was kept, which lay 23% of the way to another phase or variant. The other, at 30%, was 5 meV per formula unit lower in r²SCAN+rVV10.", "r²SCAN+rVV10": 4.08, "r²SCAN": 4.14, "PBEsol": 3.64, "HSE06": 5.21}, {"member": "Y", "note": "Its own record lists a doubt. Of two searches for the stress-free polar phase, before any neutral vacancy was added, the less distorted cell was kept, which lay 16% of the way to another phase or variant. The other, at 41%, was 4 meV per formula unit lower in r²SCAN+rVV10.", "r²SCAN+rVV10": 3.99, "r²SCAN": 4.04, "PBEsol": 3.56, "LDA": 3.56, "HSE06": 5.1}, {"member": "Gd", "note": "Its own record lists a doubt. Of two searches for the stress-free polar phase, before any neutral vacancy was added, the less distorted cell was kept, which lay 15% of the way to another phase or variant. The other, at 40%, was 6 meV per formula unit lower in r²SCAN+rVV10.", "r²SCAN+rVV10": 3.92, "r²SCAN": 3.98, "PBEsol": 3.51, "LDA": 3.5, "HSE06": 5.04}, {"member": "Ga", "note": "Its own record lists a doubt. The cell that is listed as the polar phase is strongly distorted, and lies 28% of the way to the tetragonal phase.", "r²SCAN+rVV10": 4.22, "r²SCAN": 4.29, "PBEsol": 3.73, "LDA": 3.71, "HSE06": 5.32}], "agreement": {"margin": 0.03, "all methods": {"on_each_member's_sign": {"agree": 5, "disagree": 0}, "on_each_pair's_order": {"agree": 10, "disagree": 0}}, "r²SCAN against r²SCAN+rVV10": {"on_each_member's_sign": {"agree": 5, "disagree": 0}, "on_each_pair's_order": {"agree": 10, "disagree": 0}, "mean_difference": 0.06, "mean_absolute_difference_as_percent_of_the_mean_size": 1.5, "mean_absolute_difference_in_changes_between_members_as_percent_of_their_mean_size": 4.2}, "PBEsol against r²SCAN+rVV10": {"on_each_member's_sign": {"agree": 5, "disagree": 0}, "on_each_pair's_order": {"agree": 10, "disagree": 0}, "mean_difference": -0.438, "mean_absolute_difference_as_percent_of_the_mean_size": 10.9, "mean_absolute_difference_in_changes_between_members_as_percent_of_their_mean_size": 18.7}, "HSE06 against r²SCAN+rVV10": {"on_each_member's_sign": {"agree": 5, "disagree": 0}, "on_each_pair's_order": {"agree": 10, "disagree": 0}, "mean_difference": 1.11, "mean_absolute_difference_as_percent_of_the_mean_size": 27.7, "mean_absolute_difference_in_changes_between_members_as_percent_of_their_mean_size": 10.4}, "LDA against r²SCAN+rVV10": {"on_each_member's_sign": {"agree": 4, "disagree": 0}, "on_each_pair's_order": {"agree": 6, "disagree": 0}, "mean_difference": -0.452, "mean_absolute_difference_as_percent_of_the_mean_size": 11.3, "mean_absolute_difference_in_changes_between_members_as_percent_of_their_mean_size": 22.8}}}, {"quantity": "the barrier to uniform reversal across the cation planes, in meV per formula unit", "methods_and_checks": ["DFT, from structures that the learned potential PET-MAD proposed. Each semilocal functional has its own relaxations, and any other method is a single point on those of r²SCAN+rVV10. A barrier is its top over the starting state, so it leaves out the larger climb from any lower structure on the way. Barriers have no measured values. The nearest checks against measurements follow, for r²SCAN+rVV10. The steepest slope of a uniform reversal's energy against its polarisation, on the route where it's least, against the coercive fields along c of (111) HfO2 films with Ce, Y or Zr: 7.7 times as large on 5 values (mark 50%). This missed our marks. Films switch by nuclei and moving walls."], "members": [{"member": "La", "note": "Its own record lists a doubt. Of two searches for the stress-free polar phase, before any neutral vacancy was added, the less distorted cell was kept, which lay 11% of the way to another phase or variant. The other, at 34%, was 7 meV per formula unit lower in r²SCAN+rVV10.", "r²SCAN+rVV10": 125.4, "r²SCAN": 135.2, "PBEsol": 126.5, "LDA": 125.1, "HSE06": 152.4}, {"member": "Al", "note": "No value, as the reversed state relaxed to a structure nearer to the tetragonal phase."}, {"member": "Y", "note": "Its own record lists a doubt. Of two searches for the stress-free polar phase, before any neutral vacancy was added, the less distorted cell was kept, which lay 16% of the way to another phase or variant. The other, at 41%, was 4 meV per formula unit lower in r²SCAN+rVV10.", "r²SCAN+rVV10": 141.9, "r²SCAN": 151.8, "PBEsol": 141.8, "LDA": 141.3, "HSE06": 170.0}, {"member": "Gd", "note": "Its own record lists a doubt. Of two searches for the stress-free polar phase, before any neutral vacancy was added, the less distorted cell was kept, which lay 15% of the way to another phase or variant. The other, at 40%, was 6 meV per formula unit lower in r²SCAN+rVV10.", "r²SCAN+rVV10": 137.0, "r²SCAN": 146.9, "PBEsol": 137.1, "LDA": 136.5, "HSE06": 164.6}, {"member": "Ga", "note": "No value, as the reversed state relaxed to a structure nearer to the tetragonal phase."}], "agreement": {"margin": 2.0, "all methods": {"on_each_member's_sign": {"agree": 3, "disagree": 0}, "on_each_pair's_order": {"agree": 3, "disagree": 0}}, "r²SCAN against r²SCAN+rVV10": {"on_each_member's_sign": {"agree": 3, "disagree": 0}, "on_each_pair's_order": {"agree": 3, "disagree": 0}, "mean_difference": 9.87, "mean_absolute_difference_as_percent_of_the_mean_size": 7.3, "mean_absolute_difference_in_changes_between_members_as_percent_of_their_mean_size": 0.6}, "PBEsol against r²SCAN+rVV10": {"on_each_member's_sign": {"agree": 3, "disagree": 0}, "on_each_pair's_order": {"agree": 3, "disagree": 0}, "mean_difference": 0.367, "mean_absolute_difference_as_percent_of_the_mean_size": 0.3, "mean_absolute_difference_in_changes_between_members_as_percent_of_their_mean_size": 7.3}, "LDA against r²SCAN+rVV10": {"on_each_member's_sign": {"agree": 3, "disagree": 0}, "on_each_pair's_order": {"agree": 3, "disagree": 0}, "mean_difference": -0.467, "mean_absolute_difference_as_percent_of_the_mean_size": 0.3, "mean_absolute_difference_in_changes_between_members_as_percent_of_their_mean_size": 1.8}, "HSE06 against r²SCAN+rVV10": {"on_each_member's_sign": {"agree": 3, "disagree": 0}, "on_each_pair's_order": {"agree": 3, "disagree": 0}, "mean_difference": 27.6, "mean_absolute_difference_as_percent_of_the_mean_size": 20.5, "mean_absolute_difference_in_changes_between_members_as_percent_of_their_mean_size": 6.7}}}, {"quantity": "the barrier on the lowest free path found, in meV per formula unit", "methods_and_checks": ["DFT, from structures that the learned potential PET-MAD proposed. Each semilocal functional has its own relaxations, and any other method is a single point on those of r²SCAN+rVV10. A barrier is its top over the starting state, so it leaves out the larger climb from any lower structure on the way. On a free path the rows of atoms needn't reverse in step, so its barrier depends on the cell's size. The main method is r²SCAN+rVV10. The other methods have only the saddle that is highest in the main one. Barriers have no measured values. The nearest checks against measurements follow, for r²SCAN+rVV10. The steepest slope of a uniform reversal's energy against its polarisation, on the route where it's least, against the coercive fields along c of (111) HfO2 films with Ce, Y or Zr: 7.7 times as large on 5 values (mark 50%). This missed our marks. Films switch by nuclei and moving walls."], "members": [{"member": "La", "note": "Not every route had a reversed state to search towards. The free path began as the route with the layers changing roles. Its own record lists a doubt. Of two searches for the stress-free polar phase, before any neutral vacancy was added, the less distorted cell was kept, which lay 11% of the way to another phase or variant. The other, at 34%, was 7 meV per formula unit lower in r²SCAN+rVV10. On the route with the layers changing roles, in r²SCAN+rVV10, r²SCAN, PBEsol and LDA, an atom ends on another site than its own, as when it fills a vacancy. That hop is part of the route's energies and of the charge that it moves. The free path's top lies at 0.58 eV a cell in PET-MAD and 0.28 in r²SCAN+rVV10, where an atom has moved 0.45 Å from the path. So the search is a poor guide here, and it wasn't tested that this saddle still joins the two states.", "r²SCAN+rVV10": 8.8, "r²SCAN": 11.0, "PBEsol": 9.9, "LDA": 1.7, "HSE06": 11.4}, {"member": "Al", "note": "No value, for a reason that its own record gives."}, {"member": "Y", "note": "Not every route had a reversed state to search towards. Its own record lists a doubt. Of two searches for the stress-free polar phase, before any neutral vacancy was added, the less distorted cell was kept, which lay 16% of the way to another phase or variant. The other, at 41%, was 4 meV per formula unit lower in r²SCAN+rVV10.", "r²SCAN+rVV10": 18.4, "r²SCAN": 18.7, "PBEsol": 19.3, "LDA": 18.3, "HSE06": 18.4}, {"member": "Gd", "note": "Not every route had a reversed state to search towards. Its own record lists a doubt. Of two searches for the stress-free polar phase, before any neutral vacancy was added, the less distorted cell was kept, which lay 15% of the way to another phase or variant. The other, at 40%, was 6 meV per formula unit lower in r²SCAN+rVV10.", "r²SCAN+rVV10": 17.0, "r²SCAN": 17.7, "PBEsol": 18.0, "LDA": 16.4, "HSE06": 17.1}, {"member": "Ga", "note": "Not every route had a reversed state to search towards. Its own record lists a doubt. The cell that is listed as the polar phase is strongly distorted, and lies 28% of the way to the tetragonal phase.", "r²SCAN": 44.3, "PBEsol": 41.6, "LDA": 42.4, "HSE06": 46.0}]}, {"quantity": "the polarisation that reverses across the cation planes, in μC/cm²", "methods_and_checks": ["DFT, from structures that the learned potential PET-MAD proposed. Each semilocal functional has its own relaxations, and any other method is a single point on those of r²SCAN+rVV10. The nearest checks against measurements follow, for r²SCAN+rVV10. The polarisation by the tetragonal route, against spontaneous ones inferred from Y-doped HfO2 films: 12% off on 3 values (mark 20%). This met our marks. That polarisation, against √3 times the remanent one of (111) HfO2 films with Ce, Y or Zr: 2.1 times as large on 5 values (mark 20%); the changes are 46% off; 2 of 2 go the right way. This missed our marks. A remanent value counts only the part of a film that is polar and switches."], "members": [{"member": "La", "note": "Its own record lists a doubt. Of two searches for the stress-free polar phase, before any neutral vacancy was added, the less distorted cell was kept, which lay 11% of the way to another phase or variant. The other, at 34%, was 7 meV per formula unit lower in r²SCAN+rVV10.", "r²SCAN+rVV10": 68.0, "r²SCAN": 69.1, "PBEsol": 68.4, "LDA": 69.2}, {"member": "Al", "note": "No value, as the reversed state relaxed to a structure nearer to the tetragonal phase."}, {"member": "Y", "note": "Its own record lists a doubt. Of two searches for the stress-free polar phase, before any neutral vacancy was added, the less distorted cell was kept, which lay 16% of the way to another phase or variant. The other, at 41%, was 4 meV per formula unit lower in r²SCAN+rVV10.", "r²SCAN+rVV10": 70.4, "r²SCAN": 71.0, "PBEsol": 70.1, "LDA": 72.2}, {"member": "Gd", "note": "Its own record lists a doubt. Of two searches for the stress-free polar phase, before any neutral vacancy was added, the less distorted cell was kept, which lay 15% of the way to another phase or variant. The other, at 40%, was 6 meV per formula unit lower in r²SCAN+rVV10.", "r²SCAN+rVV10": 70.0, "r²SCAN": 70.7, "PBEsol": 69.8, "LDA": 71.4}, {"member": "Ga", "note": "No value, as the reversed state relaxed to a structure nearer to the tetragonal phase."}], "agreement": {"margin": 0.3, "all methods": {"on_each_member's_sign": {"agree": 3, "disagree": 0}, "on_each_pair's_order": {"agree": 2, "disagree": 0, "too_close_to_tell": 1}}, "r²SCAN against r²SCAN+rVV10": {"on_each_member's_sign": {"agree": 3, "disagree": 0}, "on_each_pair's_order": {"agree": 2, "disagree": 0, "too_close_to_tell": 1}, "mean_difference": 0.8, "mean_absolute_difference_as_percent_of_the_mean_size": 1.2, "mean_absolute_difference_in_changes_between_members_as_percent_of_their_mean_size": 20.8}, "PBEsol against r²SCAN+rVV10": {"on_each_member's_sign": {"agree": 3, "disagree": 0}, "on_each_pair's_order": {"agree": 2, "disagree": 0, "too_close_to_tell": 1}, "mean_difference": -0.0333, "mean_absolute_difference_as_percent_of_the_mean_size": 0.4, "mean_absolute_difference_in_changes_between_members_as_percent_of_their_mean_size": 29.2}, "LDA against r²SCAN+rVV10": {"on_each_member's_sign": {"agree": 3, "disagree": 0}, "on_each_pair's_order": {"agree": 3, "disagree": 0}, "mean_difference": 1.47, "mean_absolute_difference_as_percent_of_the_mean_size": 2.1, "mean_absolute_difference_in_changes_between_members_as_percent_of_their_mean_size": 25.0}}}]}